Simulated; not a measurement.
{"formula": "Zr8Sn4CN3", "space_group": "P-3m1", "property": "orbital make-up of the electronic states", "method": {"name": "r²SCAN, with Löwdin's projections of the states", "program": "our DFT code", "known_error": "In our tests on 61 crystals, our DFT code and VASP agreed within 0.05 eV on a centre and 1 point on a share nine times in ten, but another choice of orbitals often changes a share by 10 to 60% of itself, and typically moves a centre by 0.1 eV, or by 0.3 for an early metal's d and 0.7 for a metal's p."}, "notes": ["Our DFT code projects the states on free atoms' orbitals, made orthogonal by Löwdin's method, and our own script averages over energy, so counts and shares are approximate.", "A shell's centre is the mean energy of the middle 80% of its filled states, over all its element's atoms, and its marks are the means around their 10% and 90% points. Its count includes its share of the bonds, so a formally empty shell has one too.", "What a shell has below the lowest energy that is counted, as in the 2s bands of N, O and F, is left out, so its count can be short.", "Energies are from the Fermi level, and states are counted down to −12 eV, or −17 for Sn 5s. A shell may have gaps between its marks, so its centre is a mean and needn't be a level. Weight in a distant band can pull a mark far out, and the centre too.", "Densities of states are of both spins, and are converged to about 5%, except beside narrow peaks and in dips. Those at the Fermi level are averaged over about 0.1 eV, so beside a steep edge they take in its tail.", "The rest of the states lies in shells that aren't named, such as most elements' outer s, or in no orbital, as between the atoms. Most metals' empty p shells aren't projected on, so their neighbours' counts and shares take in part of that weight.", "These states are calculated without spin–orbit coupling, which would split Sn 5p."], "structure": {"cell": {"a": 3.323, "c": 29.271}, "sites": [["Zr", "2d", "1/3", "2/3", 0.0432], ["Zr", "2d", "1/3", "2/3", 0.2081], ["Zr", "2d", "1/3", "2/3", 0.5425], ["Zr", "2d", "1/3", "2/3", 0.7068], ["Sn", "2d", "1/3", "2/3", 0.3753], ["Sn", "2d", "1/3", "2/3", 0.874], ["C", "1a", 0, 0, 0], ["N", "1b", 0, 0, 0.5], ["N", "2c", 0, 0, 0.2505]], "relaxed_in": "r²SCAN", "starting_structure": "a calculated one, made by putting other elements into a structure from the Materials Project or the Crystallography Open Database and relaxing it with the learned potential PET-OMat"}, "values": {"filled_shells": {"Zr 4d": {"electrons_per_atom": 2.9, "centre_eV": -2.97, "lower_mark_eV": -6.5, "upper_mark_eV": -0.5}, "Sn 5s": {"electrons_per_atom": 1.4, "centre_eV": -7.85, "lower_mark_eV": -10.2, "upper_mark_eV": -4.0}, "Sn 5p": {"electrons_per_atom": 2.8, "centre_eV": -3.3, "lower_mark_eV": -7.3, "upper_mark_eV": -1.4}, "C 2p": {"electrons_per_atom": 3.2, "centre_eV": -3.45, "lower_mark_eV": -4.7, "upper_mark_eV": -2.5}, "N 2p": {"electrons_per_atom": 4.0, "centre_eV": -5.5, "lower_mark_eV": -6.3, "upper_mark_eV": -4.5}}, "states_at_the_fermi_level_per_eV_per_atom": 0.38, "mean_states_per_eV_per_atom_in_ranges_from_the_fermi_level": {"−1.5 to 0 eV": 0.33, "−0.3 to 0 eV": 0.38, "0 to 0.3 eV": 0.44, "0 to 1.5 eV": 0.57}, "shares_at_the_fermi_level_percent": {"Zr 4d": 74, "Sn 5p": 14, "N 2p": 4, "Sn 5s": 2, "C 2p": 1, "the rest": 5}, "states_at_the_fermi_level_per_eV_per_atom_of_its_element": {"Zr 4d": 0.57, "Sn 5s": 0.031, "Sn 5p": 0.22, "C 2p": 0.054, "N 2p": 0.091}}, "ground_state": {"method": "r²SCAN", "program": "our DFT code", "energy_above_hull_meV_per_atom": 43, "magnetic_order": "none"}, "notes_on_the_results": {"notes": ["Within 1.5 eV of the Fermi level the density of states, per eV and atom and averaged over about 0.1 eV, is highest (0.76) at +1.40 eV. Within 1.5 eV of the Fermi level it is lowest (0.26) at −1.30 eV."]}, "run_times": {"this_property": ["Our DFT code, r²SCAN single point with density of states (16 atoms, 432 k-points, 1,587-point k-mesh for the density of states): 36 s on 16 vCPUs (AMD EPYC)."]}}